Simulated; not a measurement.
{"formula": "Ti12Ga3Sn", "space_group": "Pmmm", "property": "magnetic ground state among collinear orders", "method": {"name": "r²SCAN", "program": "dft", "known_error": "On metals with no moment on V to Ni or in an f shell in our tests, it told rightly whether a magnet has a net moment or is an antiferromagnet in 4 of 7, gave moments to 7 of 18 that have no magnetic order, and made weak magnets' moments several times too large. Its competing phases and elements may have used any of our builds. Put on one zero, their energies agreed within 0.13 meV per atom in nine of ten, but about one magnetic run in fifty ended in another state."}, "notes": ["The moments are spins alone, and a site's is that within a sphere whose radius is about 0.4 of its atom's shortest bond.", "A label such as Ti1 counts that element's sites, in the structure's order.", "The values with spin–orbit coupling rest on a further run, with no atom moved and the spins started along c. All the others leave it out.", "r²SCAN can give a metal moments that are too large, or that the real one lacks, and can choose the wrong order."], "caution": "Some of these results are doubtful; see the notes after them.", "values": {"magnetic_order": "antiferromagnetic", "kind_of_order_is_decided_in_this_method": false, "net_moment_μB_per_formula_unit": 0.0, "site_moments_μB": {"Ti1": [0.69, -0.69], "Ti2": [0.45, -0.45], "Ti3": [0.11, -0.11], "Ti4": [0.49, -0.49], "Ga2": [0.04, -0.04]}, "with_spin_orbit": {"sizes_of_spin_moments_μB": {"Ti": {"from": 0.0, "to": 0.69}}}, "without_it_on_the_same_k_points": {"sizes_of_spin_moments_μB": {"Ti": {"from": 0.0, "to": 0.69}}}, "list_of_orders": [{"order": "the ground state's order (spins opposed in all of the Ti1–Ti1 pairs at 2.54 Å and none at 2.56 Å)", "energy_meV_per_magnetic_atom": -5.1}, {"order": "spins opposed in all of the Ti3–Ti3 pairs at 2.47 Å and all of the Ti5–Ti5 pairs at 2.53 Å", "energy_meV_per_magnetic_atom": -3.3}, {"order": "spins opposed in all of the Ti3–Ti3 pairs at 2.47 Å and none of the Ti5–Ti5 pairs at 2.53 Å", "energy_meV_per_magnetic_atom": -2.6}, {"order": "parallel spins", "energy_meV_per_magnetic_atom": 0}]}, "structure": {"cell": {"a": 5.119, "b": 5.112, "c": 10.219}, "sites": [["Ti", "2i", 0.2487, 0, 0], ["Ti", "2j", 0.2426, 0, 0.5], ["Ti", "2r", 0, 0.5, 0.1221], ["Ti", "2r", 0, 0.5, 0.3691], ["Ti", "4v", 0.5, 0.248, 0.2433], ["Ga", "1f", 0.5, 0.5, 0], ["Ga", "2q", 0, 0, 0.2498], ["Sn", "1h", 0.5, 0.5, 0.5]], "relaxed_in": "r²SCAN", "starting_structure": "a calculated one from the Alexandria database"}, "ground_state": {"method": "r²SCAN", "program": "dft", "energy_above_hull_meV_per_atom": 21}, "notes_on_the_results": {"notes": ["By their coarse meshes of k-points, the list's energies can be several meV off.", "The magnetic order is undecided, since the lowest states are too close to rank with confidence. One of them has a net moment of 0.7 μB per formula unit, and the values are for another. Spins are parallel out to 2.55 Å, and opposed in all of the Ti1–Ti1 pairs at 2.57 Å and in all of the Ti2–Ti2 pairs at 2.64 Å. The spins form (100) layers 1.3 to 2.6 Å apart, three up and three down.", "This is the lowest state found from 55 collinear starts. The list's distances and energies, per magnetic atom, are from rougher runs with fewer k-points, on the structure relaxed from parallel spins. With the two compared states relaxed and with the full k-points, this state lies 5.6 meV per magnetic atom below parallel spins. The list leaves out further states, from −2.4 up. The atoms that count as magnetic here are half of the Ti."]}}